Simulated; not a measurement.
{"reaction": "SiH3(StBu) → SiH3(SH) + Me2C=CH2", "what": "Loss of an alkene from StBu in (tert-butanethiolato)silane, in the gas", "ligands": {"StBu": "tert-butanethiolato", "SH": "sulfanyl"}, "about": "Each species is calculated as one uncharged molecule in vacuum, in its lowest form found, whatever its form in a real solid, liquid or vapour. Molecules are chosen to fill series, and some have never been made.", "series": ["Loss of an alkene from X in SiH3X, in the gas", "Loss of an alkene from StBu in Si(StBu)Z3, in the gas"], "method": {"program": "The DFT code, in Gaussian basis sets, with all electrons and scalar relativity (X2C).", "structures": "Shapes, conformers and spins were searched with the learned potential OrbMol-v2. The lowest few of each spin were then relaxed in PBE0-D3(BJ), which also gave the harmonic vibrations. That used x2c-TZVPPall on C and H, and the energies' basis on other atoms.", "energies": "Single points on those structures, each with a search for lower electronic states, in x2c-TZVPPall (quadruple zeta from K on) with added diffuse functions, and with no counterpoise correction. Open shells are unrestricted, and so is a singlet where that lowers it. Each species has the spin that is lowest in ωB97M-V, which is the main method. ωB97M(2) is a double hybrid.", "CCSD(T)": "On restricted Hartree–Fock orbitals, in x2c-TZVPPall, plus MP2's change on going to x2c-QZVPPall with added diffuse functions. Hf to Hg instead have cc-pwCVTZ-PP and cc-pwCVQZ-PP, with core potentials. The valence is correlated, with any shells just under it, and the rest is frozen. It isn't extrapolated to a complete basis.", "thermal_terms": "An ideal gas at 1 bar, of rigid rotors with PBE0-D3(BJ)'s unscaled harmonic vibrations. The entropy of modes under about 100 cm⁻¹ is damped by Grimme's formula. Only one conformer counts, so entropies and free energies of floppy molecules are rough. All the methods share these terms, and the spin–orbit shift.", "charges_and_bond_orders": "Intrinsic charges and spin populations come from the DFT code's own form of intrinsic atomic orbitals, and bond orders are Wiberg–Mayer indices in similar orbitals.", "spin_orbit_coupling": "Only degenerate radicals' first-order lowering is counted, from their PBE0 orbitals, or for a free atom from the DFT code's built-in PBE atom."}, "check_against_measurements": "This kind of step is unchecked, as the check had no such case. On 16 measured enthalpies of reductive elimination (of H2, CH4, SiH4 or a halogen, mostly from groups 13 and 14), ωB97M-V is off by a mean of 11 kJ/mol (3.7%), and passes the marks that were set beforehand.", "check_of_the_search": "Of 139 random reactions that were searched again, with 2.5 times the effort and other random starts, 0 of 263 species and 2 of 32 saddles came out over 4 kJ/mol lower. The largest fall in a barrier was 41 kJ/mol (13%). The reaction enthalpies moved by a mean of 0.1 kJ/mol (0.04%). That leaves out 1 whose repeat hadn't ended.", "products_less_reactants": {"enthalpy_at_298_K_kJ_per_mol": {"ωB97M-V": 73.4, "PBE0-D3(BJ)": 82.2, "r²SCAN-D4": 74.5, "ωB97M(2)": 76.8, "CCSD(T)": 73.6}, "agreement": "The 5 values agree on its sign. They span 9 kJ/mol, or 12% of ωB97M-V's.", "its_parts_kJ_per_mol": {"ωB97M-V electronic energy": 88.2, "spin–orbit shift": 0.0, "PBE0-D3(BJ) zero-point energy": -17.7, "heating to 298 K": 2.9}, "PBE0-D3(BJ)_entropy_at_298_K_J_per_mol_K": 174, "ωB97M-V_Gibbs_energy_at_1_bar_kJ_per_mol": {"298 K": 21, "500 K": -15, "700 K": -50}, "D3(BJ)_dispersion's_part_of_PBE0's_value_kJ_per_mol": 17.2}, "barrier": {"path": "One step, in the reactant's spin, in which a hydrogen moves from the alkyl group's second carbon to the ligand's donor atom, whose bond to that group breaks. No other mechanism was searched, and one may be faster.", "search": "It's the lowest found in 16 tries with the learned potential OrbMol-v2, refined in PBE0-D3(BJ). It was followed downhill to both sides in PBE0-D3(BJ) too.", "check_against_measurements": "This kind of step is unchecked, as the check had no such case. A check on 9 measured activation energies (of β-hydride elimination from alkyls of B, Al and Ga, and of the decay of SiH4, Si2H6 and GeH4) missed its marks, as only 5 gave a saddle in PBE0. With ωB97M-V added for such saddles, 9 of the same cases give one, and ωB97M-V is off by a mean of 10 kJ/mol (6.3%), and most on Si2H6, whose saddle lies under its products. Its changes between like molecules are 83% off, and too few are clear for a verdict.", "from_the_separate_reactants_to_the_saddle_without_tunnelling": {"enthalpy_at_298_K_kJ_per_mol": {"ωB97M-V": 223.1, "PBE0-D3(BJ)": 207.6, "r²SCAN-D4": 188.6, "ωB97M(2)": 231.2, "CCSD(T)": 233.0}, "agreement": "The 5 values agree on its sign. They span 44 kJ/mol, or 20% of ωB97M-V's.", "its_parts_kJ_per_mol": {"ωB97M-V electronic energy": 240.4, "spin–orbit shift": 0.0, "PBE0-D3(BJ) zero-point energy": -19.0, "heating to 298 K": 1.8}, "PBE0-D3(BJ)_entropy_at_298_K_J_per_mol_K": 19, "ωB97M-V_Gibbs_energy_at_1_bar_kJ_per_mol": {"298 K": 218, "500 K": 215, "700 K": 213}, "D3(BJ)_dispersion's_part_of_PBE0's_value_kJ_per_mol": 1.2}, "saddle_in_PBE0-D3(BJ)": {"imaginary_wavenumber_cm⁻¹": 984, "breaking": [{"bond": "C–H", "length_Å": 1.2, "order": 0.62}, {"bond": "S–C", "length_Å": 2.922, "order": 0.26}], "forming": [{"bond": "S–H", "length_Å": 1.986, "order": 0.23}], "moving_hydrogen's_intrinsic_charge_e": 0.25, "centre's_intrinsic_charge_e": 0.54, "atoms_Å": "Si 0.000 0.000 0.000; H 0.453 -1.376 -0.348; H -0.409 -0.018 1.438; H -1.274 0.210 -0.769; C -0.588 3.148 -2.011; C -0.527 3.652 -0.690; C -1.519 3.251 0.321; C 0.459 4.695 -0.351; S 1.406 1.481 -0.390; H -1.503 2.641 -2.301; H 0.219 2.296 -1.757; H -0.122 3.755 -2.782; H -1.093 3.209 1.322; H -2.297 4.030 0.323; H -2.000 2.307 0.072; H 1.341 4.630 -0.985; H 0.745 4.669 0.698; H -0.021 5.665 -0.553"}}, "rates": {"method": "Transition-state theory for this one path, with no tunnelling or recrossing. It's capped where the step or its reverse would outrun the collisions of hard spheres 5 Å across. It's the forward rate alone, in the high-pressure limit, so a small molecule at a reactor's pressure can be far slower, and a surface far faster. The rates aren't checked against measurements, and an error of 10 kJ/mol changes one 8-fold at 300 °C. The methods share their entropies, whose error can be tenfold too, and isn't in the spread.", "200 °C": {"log10_of_the_rate_per_s": {"ωB97M-V": -10.8, "PBE0-D3(BJ)": -9.1, "r²SCAN-D4": -7.0, "ωB97M(2)": -11.7, "CCSD(T)": -11.9}, "spread_across_methods_in_powers_of_ten": 4.9, "in_ωB97M-V": {"set_by": "the saddle", "ΔH_kJ_per_mol": 223, "log10_of_the_prefactor_of_exp(−ΔH/RT)_per_s": 13.9}}, "300 °C": {"log10_of_the_rate_per_s": {"ωB97M-V": -6.4, "PBE0-D3(BJ)": -5.0, "r²SCAN-D4": -3.3, "ωB97M(2)": -7.2, "CCSD(T)": -7.3}, "spread_across_methods_in_powers_of_ten": 4.0, "in_ωB97M-V": {"set_by": "the saddle", "ΔH_kJ_per_mol": 223, "log10_of_the_prefactor_of_exp(−ΔH/RT)_per_s": 13.9}}, "400 °C": {"log10_of_the_rate_per_s": {"ωB97M-V": -3.4, "PBE0-D3(BJ)": -2.2, "r²SCAN-D4": -0.7, "ωB97M(2)": -4.0, "CCSD(T)": -4.2}, "spread_across_methods_in_powers_of_ten": 3.4, "in_ωB97M-V": {"set_by": "the saddle", "ΔH_kJ_per_mol": 223, "log10_of_the_prefactor_of_exp(−ΔH/RT)_per_s": 13.9}}}, "species": [{"species": "SiH3(StBu)", "name": "(tert-butanethiolato)silane", "formula": "C4H12SSi", "spin": "singlet", "starts_relaxed": {"by the learned potential": 24, "by DFT, until clearly higher": 2}, "in_PBE0-D3(BJ)": {"bonds_to_the_centre": [{"ligand": "H", "count": 3, "distances_Å": {"Si–H": 1.483}, "bond_order": 0.96, "relaxed_force_constant_N_per_m": 286, "ligand's_intrinsic_charge_e": -0.1}, {"ligand": "StBu", "count": 1, "distances_Å": {"Si–S": 2.125}, "bond_order": 1.01, "relaxed_force_constant_N_per_m": 247, "ligand's_intrinsic_charge_e": -0.18}], "angles_degrees": {"H–Si–H": [108, 109, 110], "H–Si–S": [104, 112, 113]}, "centre's_charge_e": {"intrinsic": 0.55, "Bader": 2.68}, "dipole_moment_D": 1.8, "highest_filled_level_eV": -6.87, "orbital_gap_eV": 6.63, "zero_point_energy_kJ_per_mol": 390.0, "entropy_at_298_K_J_per_mol_K": 388, "strongest_harmonic_infrared_bands_[cm⁻¹,km/mol]": [[910, 238], [928, 91], [1190, 53], [2206, 179], [2235, 91]], "atoms_Å": "Si 0.000 0.000 0.000; H 0.232 -1.445 -0.241; H 1.201 0.586 0.650; H -1.151 0.177 0.925; C -0.960 3.197 -2.982; C -0.958 2.540 -1.609; C -2.365 2.520 -1.032; C 0.000 3.266 -0.680; S -0.385 0.802 -1.929; H -1.615 2.664 -3.674; H 0.044 3.222 -3.408; H -1.323 4.225 -2.893; H -2.392 2.023 -0.061; H -2.721 3.546 -0.896; H -3.053 2.002 -1.700; H 1.021 3.237 -1.064; H -0.001 2.834 0.323; H -0.305 4.312 -0.586"}}, {"species": "SiH3(SH)", "name": "(sulfanyl)silane", "formula": "H4SSi", "spin": "singlet", "starts_relaxed": {"by the learned potential": 24, "by DFT, until clearly higher": 3}, "in_PBE0-D3(BJ)": {"bonds_to_the_centre": [{"ligand": "H", "count": 3, "distances_Å": {"Si–H": 1.481}, "bond_order": 0.96, "relaxed_force_constant_N_per_m": 289, "ligand's_intrinsic_charge_e": -0.11}, {"ligand": "SH", "count": 1, "distances_Å": {"Si–S": 2.139}, "bond_order": 1.0, "relaxed_force_constant_N_per_m": 243, "ligand's_intrinsic_charge_e": -0.22}], "angles_degrees": {"H–Si–H": [109, 110], "H–Si–S": [105, 112]}, "centre's_charge_e": {"intrinsic": 0.58, "Bader": 2.69}, "dipole_moment_D": 1.0, "highest_filled_level_eV": -7.53, "orbital_gap_eV": 7.09, "zero_point_energy_kJ_per_mol": 89.0, "entropy_at_298_K_J_per_mol_K": 273, "strongest_harmonic_infrared_bands_[cm⁻¹,km/mol]": [[921, 239], [930, 45], [958, 66], [2225, 173], [2246, 80]], "atoms_Å": "Si 0.000 0.000 0.000; H -0.327 1.281 -0.668; H 0.162 0.217 1.459; H 1.264 -0.550 -0.549; S -1.661 -1.279 -0.423; H -1.165 -2.329 0.250"}}, {"species": "Me2C=CH2", "name": "isobutene", "formula": "C4H8", "smiles": "C=C(C)C", "spin": "singlet"}], "run_times": ["search over shapes, conformers and spins, with the learned potential OrbMol-v2, 3 runs (6 to 18 atoms): 15 to 40 s each on 4 vCPUs (AMD EPYC, Intel Xeon).", "PBE0-D3(BJ) relaxations and vibrations, in the DFT code (18 atoms): 73 s on 8 vCPUs (AMD EPYC).", "single points in four functionals, with PBE0's charges and bond orders, in the DFT code, 2 runs (18 atoms): 77 to 180 s each on 8 vCPUs (AMD EPYC).", "PBE0-D3(BJ) relaxations and vibrations, in the DFT code, 2 runs (6 to 12 atoms): 16 to 33 s each on 4 vCPUs (AMD EPYC).", "single points in four functionals, with PBE0's charges and bond orders, in the DFT code, 2 runs (6 to 12 atoms): 29 to 53 s each on 4 vCPUs (AMD EPYC).", "CCSD(T) in a triple-zeta basis, and MP2 in a quadruple-zeta one, in the DFT code, 2 runs (18 atoms): 129 to 195 s each on 16 vCPUs (AMD EPYC).", "CCSD(T) in a triple-zeta basis, and MP2 in a quadruple-zeta one, in the DFT code (6 atoms): 13 s on 4 vCPUs (AMD EPYC).", "CCSD(T) in a triple-zeta basis, and MP2 in a quadruple-zeta one, in the DFT code (12 atoms): 16 s on 8 vCPUs (AMD EPYC).", "search for the saddle point, with the learned potential OrbMol-v2 (18 atoms): 191 s on 4 vCPUs (AMD EPYC).", "PBE0-D3(BJ) saddle search and vibrations, in the DFT code (18 atoms): 183 s on 8 vCPUs (AMD EPYC)."]}